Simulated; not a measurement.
{"formula": "LiAgCaBr4", "space_group": "Imma", "property": "relaxed structure and formation energy", "method": {"name": "r²SCAN+rVV10", "program": "dft"}, "notes": ["A learned potential took the relaxation's first steps, and DFT finished it. No distortion of lower symmetry was looked for, except any that an order of spins or orbitals brings, so the crystal may be unstable against one.", "The hull is built from a list of measured and predicted phases of these elements, in the same method. Most of those were relaxed by a learned potential and then loosely by DFT, which in a few left the potential's cell as it was.", "In our tests the cohesive energies of 22 transition metals missed by 0.4 eV per atom on average, and a compound carries its elements' errors in proportion.", "A label such as Br1 counts that element's sites, in the structure's order.", "The formation energy is relative to bcc Li, fcc Ag, fcc Ca and solid Br₂.", "Our list of phases has no other structure of this formula, so none was compared.", "r²SCAN+rVV10 puts Cu's and Ag's filled d levels too high, so such a compound's gap is typically 1 to 2 eV too narrow, and can close."], "structure": {"cell": {"a": 7.974, "b": 8.517, "c": 11.414}, "sites": [["Li", "4c", 0.25, 0.25, 0.25], ["Ag", "4e", 0, 0.25, 0.6616], ["Ca", "4a", 0, 0, 0], ["Br", "8h", 0, 0.0339, 0.2491], ["Br", "8i", 0.2443, 0.25, 0.0026]], "relaxed_in": "r²SCAN+rVV10", "before_relaxation": {"source": "a calculated one from the Alexandria database", "space_group": "Imma", "cell": {"a": 8.176, "b": 8.548, "c": 11.721}, "sites": [["Li", "4c", 0.25, 0.25, 0.25], ["Ag", "4e", 0, 0.25, 0.6514], ["Ca", "4a", 0, 0, 0], ["Br", "8h", 0, 0.0302, 0.2458], ["Br", "8i", 0.2425, 0.25, 0.0068]]}}, "values": {"formation_energy_eV_per_atom": -1.584, "energy_above_hull_meV_per_atom": 22, "cohesive_energy_eV_per_atom": 3.43, "band_gap_eV": 3.46, "gap_is_direct": true, "least_direct_gap_eV": 3.46, "density_g_per_cm3": 4.07, "volume_Å3_per_atom": 27.68, "magnetic_order": "none", "dimensions_of_bonding": 3, "is_polar": false, "nearest_neighbours_Å": {"Ag–Br": 2.62, "Li–Br": 2.71, "Ca–Br": 2.86}, "neighbours": {"Li": "6 Br (4 at 2.71 and 2 at 2.82 Å) [LiBr₆ octahedron, angles 85 to 95°]", "Ag": "4 Br (2 at 2.62 and 2 at 2.77 Å) [AgBr₄, with angles of 95, 105 and 134°]", "Ca": "6 Br (2 at 2.86 and 4 at 2.89 Å) [CaBr₆ octahedron, angles 85 to 95°]", "Br1": "1 Ag at 2.62 Å, 2 Li at 2.71 Å and 1 Ca at 2.86 Å", "Br2": "1 Ag at 2.77 Å, 1 Li at 2.82 Å and 2 Ca at 2.89 Å"}, "shortest_distances_of_other_pairs_Å": {"Li–Li": 3.99}, "lowest_mixture_of_other_formulas": [{"formula": "CaBr2", "space_group": "R-3m", "share_of_atoms": 0.429, "formation_energy_eV_per_atom": -2.298, "structure_is_from": "Alexandria"}, {"formula": "AgBr", "space_group": "Fm-3m", "share_of_atoms": 0.286, "formation_energy_eV_per_atom": -0.436, "structure_is_from": "the Materials Project"}, {"formula": "LiBr", "space_group": "Fm-3m", "share_of_atoms": 0.286, "formation_energy_eV_per_atom": -1.736, "structure_is_from": "the Materials Project"}], "energy_above_that_mixture_meV_per_atom": 22}, "notes_on_the_results": {"notes": ["Through its 6 Br, Li shares edges with 2 Li and 4 Ca, and corners with 6 Ag. Through its 4 Br, Ag shares corners with 6 Li and 6 Ca. Through its 6 Br, Ca shares edges with 4 Li and 2 Ca, and corners with 6 Ag.", "The CaBr₂ in the mixture lies 7 meV per atom below a measured form, which is in space group Pnnm (COD 4031227).", "No moments survive from a start with parallel spins.", "The band gap is direct, at Γ."], "on_the_method": {"known_error": "On compounds with a large volume per atom in our tests, it missed measured formation enthalpies by 0.06 eV per atom and volumes by 1.7% on average. Its competing phases and elements may have used any of our builds. Put on one zero, their energies agreed within 0.13 meV per atom in nine of ten, but about one magnetic run in fifty ended in another state."}}, "run_times": {"relaxation_and_ground_state": ["The learned potential PET-MAD, first guess at the structure, which DFT may not use (14 atoms): 13 s on 4 vCPUs (Intel Xeon).", "r²SCAN+rVV10 single point (14 atoms, 3×3×3 k-mesh, spin-polarised): 18 s on 4 vCPUs (Intel Xeon).", "r²SCAN+rVV10 single point (14 atoms, 5×5×5 k-mesh): 10 s on 16 vCPUs (Intel Xeon).", "r²SCAN+rVV10 relaxation (14 atoms, 3×3×3 k-mesh, 5 steps): 6 s on 16 vCPUs (AMD EPYC).", "r²SCAN+rVV10 single point with band energies (14 atoms, 3×3×3 k-mesh, bands at 53 k-points): 23 s on 16 vCPUs (Intel Xeon).", "r²SCAN+rVV10 single point with band energies (14 atoms, 3×3×3 k-mesh, bands at 5 k-points): 6 s on 4 vCPUs (AMD EPYC).", "Together these used 13 vCPU-minutes."]}}